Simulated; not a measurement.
{"step": "cyclo[CH2CH2CH2CH2CH2]* → cyclo[CH2CH2CH2CH2CH]* + H*", "face": "Mo₅Si₃(110)", "about": "Part of a network of reactions for the thermal atomic layer deposition of Mo5Si3 on itself. The slab was cut from the crystal at rev-vdW-DF2's lattice (a = 9.661, c = 4.905 Å), and is 6.8 Å thick, with its lowest 39% of atoms held and Si outermost. In rev-vdW-DF2 it had the lowest surface energy of 18 endings of 3 low-index faces that aren't polar, each in its smallest cell, at chemical potentials midway between those of the film's equilibria with its two neighbouring solids. In rev-vdW-DF2's tests of this slab with Cl, CO and an adatom, a finer k-mesh than the energies' moved an energy of adsorption by up to 0.01 eV (0.7%), a wider cell (where the site was the same) by 0.010 eV (0.5%), and more held layers by 0.11 eV (5.8%), where the percentages are of those energies' mean size.", "method": "Plane-wave PAW DFT in our DFT code. rev-vdW-DF2 made the structures and vibrations, from starts that learned potentials proposed, and r²SCAN+rVV10, optB88-vdW and RPBE are single points on those structures. optB88-vdW is close kin to rev-vdW-DF2, so their agreement shows little, and RPBE has no dispersion, so it binds large fragments too weakly. A star marks what is adsorbed. Each fragment is alone in its cell on a clean face, where a film that grows is crowded and rough. Energies are electronic, with no zero-point energy unless they say so. The slab is Mo30Si24, with its lowest 21 atoms held, in a cell of 1.01 nm² by 25 Å, with a dipole correction. Its k-mesh is 2×2 shifted for structures and 3×3 for energies, which are extrapolated from a Gaussian smearing of 0.2 eV. Each energy had a search for lower electronic states. rev-vdW-DF2's also tested for a magnet, and the other methods have spin only where it found one. Wavenumbers are with the slab held still, so by the reduced mass the stretch of a bond to one of its atoms is too low, by up to about half where that atom is much the lighter. Reactants and products are each at their lowest found, and apart, from runs that aren't among those timed here. Free molecules and solids were relaxed in rev-vdW-DF2 too, in cells and meshes of their own, and each method has one cutoff for them and the slab. Atoms count as bonded within 1.22 times the sum of their covalent radii plus 0.1 Å, and hollows of different stacking aren't told apart.", "search": "The learned potential PET-MAD began 18 scans and 40 guesses with the bonds half made, and refined the lowest, which it also tried at 24 other places. Another learned potential climbed from 32 copies of the lowest tops. DFT tried 3 of the lowest paths, and a lower one may exist. Moves between sites and conformers are taken to be faster than the step. One calculator jumped between all these structures, which is the likely cause of any warning on its trajectory's energy.", "known_errors": ["Against 15 barriers of small molecules on Ru, Rh, Ir and NiAl, derived from measurements (three are those of functionals that match molecular beams, one of them RPBE), the mean absolute error was 0.41 eV (46% of the mean size) in rev-vdW-DF2, 0.50 (55%) in r²SCAN+rVV10, 0.35 (39%) in optB88-vdW and 0.16 (18%) in RPBE. On average rev-vdW-DF2 put the 7 from the gas 0.56 eV (77%) too low, the 5 splittings on the surface 0.29 eV (31%) too low and the 3 recombinations 0.28 eV (22%) too high. In rev-vdW-DF2, 29 differences between them of over 0.2 eV (0.87 on average) were 58% off, and 86% had the right sign. So rev-vdW-DF2 missed our pass mark (0.2 eV and 25%, with differences under 50% off and 85% right in sign). RPBE met it. Trends between faces are barely tested. No measured case had a halogen, a precursor or a large ligand, or was on Mo or a silicide.", "A random 162 steps were searched again on PET-MAD alone, about three times as hard and from another seed. In rev-vdW-DF2 its top was over 0.1 eV lower (about 14% of a typical barrier) in 24, and that much higher in 11. Only 10 of the lower ones were converged saddles that lead to the products, and those were at most 0.5 eV lower.", "As a test of the program alone, VASP made r²SCAN+rVV10 single points on the same structures for 1099 steps of smaller fragments without spin. Its barriers differed from our DFT code's by a mean 0.004 eV (0.6% of their mean size), and by at most 0.03."], "outcome": "The top is a saddle that was converged on DFT's forces, with a negative curvature along its mode. DFT relaxations from its two sides gave the structures before and after it. Those could stop at 0.05 eV/Å, so either may be a shelf and no true minimum.", "top_above_the_reactants_eV": {"rev-vdW-DF2": 1.01, "r²SCAN+rVV10": 1.02, "optB88-vdW": 1.15, "RPBE": 1.48, "range": "0.47 eV, 40% of their mean size (0.14 eV without RPBE)"}, "top_above_the_free_molecule_eV": {"rev-vdW-DF2": 0.55, "r²SCAN+rVV10": 0.55, "optB88-vdW": 0.59, "RPBE": 1.73, "range": "1.18 eV, 138% of their mean size (0.04 eV without RPBE)", "signs": "agree"}, "reaction_energy_eV": {"rev-vdW-DF2": -0.23, "r²SCAN+rVV10": -0.29, "optB88-vdW": -0.17, "RPBE": -0.1, "range": "0.19 eV, 96% of their mean size (0.12 eV without RPBE)", "signs": "agree"}, "rates": {"about": "By transition-state theory, at kT/h over the highest in free energy of the top and the two sides, with no tunnelling, diffusion or count of equivalent paths. Where two fragments meet, a constant is per site, and is to be multiplied by both coverages. The adsorbate's atoms vibrate harmonically on a rigid slab, with imaginary modes and those under 50 cm⁻¹ raised to that, which understates the entropy of what is loosely bound.", "°C": [200, 300, 400], "forward": {"rev-vdW-DF2_zero_point_change_to_the_top_eV": -0.17, "rev-vdW-DF2_prefactor_over_the_top_at_300_°C_per_s": "1.9e+11", "log10_rate_constant_per_s": {"rev-vdW-DF2": [2.3, 3.9, 5.0], "r²SCAN+rVV10": [2.2, 3.8, 4.9], "optB88-vdW": [0.8, 2.7, 4.0], "RPBE": [-2.7, -0.2, 1.5], "range": [5.0, 4.1, 3.5], "range_without_RPBE": [1.5, 1.2, 1.0]}}, "backward": {"rev-vdW-DF2_zero_point_change_to_the_top_eV": -0.07, "rev-vdW-DF2_prefactor_over_the_top_at_300_°C_per_s": "6.7e+12", "log10_rate_constant_per_s": {"rev-vdW-DF2": [0.3, 2.5, 4.1], "r²SCAN+rVV10": [-0.4, 1.9, 3.6], "optB88-vdW": [-0.5, 1.9, 3.6], "RPBE": [-3.2, -0.4, 1.6], "range": [3.5, 2.9, 2.5], "range_without_RPBE": [0.8, 0.6, 0.5]}}, "from_the_gas": {"about": "Of an ideal gas that is trapped at every collision, and then either leaves or takes this step, on 15 sites a nm².", "collisions_per_site_and_s_at_10_Pa": [9600.0, 8800.0, 8100.0], "log10_chance_per_collision": {"rev-vdW-DF2": [-9.0, -8.1, -7.4], "r²SCAN+rVV10": [-8.9, -8.0, -7.4], "optB88-vdW": [-9.4, -8.4, -7.7], "RPBE": [-21.5, -18.5, -16.2], "range": [12.6, 10.5, 8.8], "range_without_RPBE": [0.5, 0.4, 0.3]}}}, "in_rev-vdW-DF2": {"apart": {"cyclo[CH2CH2CH2CH2CH2]*": "no bond to the slab", "cyclo[CH2CH2CH2CH2CH]*": "C to 1 Si", "H*": "H to 2 Mo"}, "along_the_path": {"before": {"eV_against_the_top_on_the_structures_mesh": -0.84, "parting_C1–H2_Å": 1.11, "bonded": "no bond to the slab"}, "top": {"eV_against_the_top_on_the_structures_mesh": 0.0, "parting_C1–H2_Å": 1.56, "bonded": "C to 2 Mo; H to 1 Mo (×2)"}, "after": {"eV_against_the_top_on_the_structures_mesh": -0.41, "parting_C1–H2_Å": 2.35, "bonded": "C to 2 Mo; H to 1 Mo and 1 Si; H to 1 Mo"}}, "at_the_top": {"bonds_to_the_slab_Å": {"C1–Mo(s)": [2.38, 2.55], "H2–Mo(s)": [1.75], "H3–Mo(s)": [1.88]}, "own_bonds_Å": {"C1–H3": 1.18, "C1–C4": 1.55, "C4–C7": 1.54, "C7–C10": 1.55, "C1–C13": 1.54, "C10–C13": 1.54}, "bader_charge_e": -0.31, "bader_charges_e": {"C1": -0.25, "C4": 0.03, "C7": 0.03, "C10": 0.03, "C13": 0.04}, "work_function_eV": {"clean": 4.92, "with_it": 4.24}, "d_band_centre_of_the_bonded_atoms_when_clean_eV": -0.32, "largest_move_of_a_slab_atom_Å": 0.18, "wavenumbers_cm-1": "913i 56 69 98 111 149 227 242 413 588 632 660 762 782 786 864 876 926 950 1013 1027 1048 1139 1166 1168 1214 1256 1268 1289 1293 1417 1431 1436 1454 1533 1808 2127 2902 2917 2937 2944 2962 2985 2990 3007", "structure_Å": "C1 0.00 0.00 1.22; H2 0.51 1.41 0.79; H3 -0.57 -1.00 0.96; C4 -0.97 0.72 2.19; H5 -1.59 -0.05 2.68; H6 -1.67 1.41 1.68; C7 -0.07 1.43 3.21; H8 -0.53 1.45 4.21; H9 0.09 2.48 2.92; C10 1.28 0.65 3.20; H11 1.55 0.27 4.19; H12 2.10 1.30 2.86; C13 1.09 -0.51 2.19; H14 2.02 -0.81 1.70; H15 0.69 -1.40 2.71; Mo(s) 0.86 0.85 -0.83; Mo(s) -0.93 -1.12 -0.88"}}, "notes": ["In RPBE the reactant lies above the free molecule at this structure, so that method's rates here mean little.", "No barrier was sought between the gas and its adsorbed state."], "run_times": ["a search for a fragment's poses with the learned potential PET-MAD (69 atoms): 605 s on 16 vCPUs (AMD EPYC).", "a search for a step's saddles with the learned potential PET-MAD (69 atoms): 677 s on 16 vCPUs (Intel Xeon).", "rev-vdW-DF2 search for a saddle and its ends in our DFT code, with the learned potential PET-MAD choosing the steps (69 atoms): 592 s on 16 vCPUs (Intel Xeon).", "rev-vdW-DF2 relaxation of a slab in our DFT code (54 atoms): 20 s on 16 vCPUs (AMD EPYC).", "rev-vdW-DF2 single point on a slab in our DFT code, with a search for lower electronic states, 3 runs (54 to 69 atoms): 17 to 491 s each on 16 vCPUs (AMD EPYC, Intel Xeon).", "r²SCAN+rVV10 single point on a slab in our DFT code, with a search for lower electronic states, 2 runs (54 to 69 atoms): 51 to 145 s each on 16 vCPUs (AMD EPYC).", "optB88-vdW single point on a slab in our DFT code, with a search for lower electronic states, 2 runs (54 to 69 atoms): 30 to 41 s each on 16 vCPUs (AMD EPYC, Intel Xeon).", "RPBE single point on a slab in our DFT code, with a search for lower electronic states, 2 runs (54 to 69 atoms): 30 to 41 s each on 16 vCPUs (AMD EPYC, Intel Xeon).", "searches for saddles and their ends with a learned potential, and not DFT (69 atoms): 23 s on one shared H100.", "rev-vdW-DF2 force constants of an adsorbate by finite differences in our DFT code, 3 runs (69 atoms): 267 to 627 s each on 16 vCPUs (AMD EPYC, Intel Xeon)."]}